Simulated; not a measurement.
{"step": "AlH3(N(CH3)3)* → AlH2(N(CH3)3)* + H*", "covered_by": "Cl*, 12 in the cell, or 8.2 a nm²", "face": "θ-CuAl₂(001)", "about": "Part of a network of reactions for the thermal atomic layer deposition of CuAl2 on itself. The slab was cut from the crystal at rev-vdW-DF2's lattice (a = 6.044, c = 4.870 Å), and is 7.1 Å thick, with its lowest 55% of atoms held and Al outermost. In rev-vdW-DF2 it had the lowest surface energy of 29 endings of 9 low-index faces that aren't polar, each in its smallest cell, at chemical potentials midway between those of the film's equilibria with its two neighbouring solids. In rev-vdW-DF2's tests of this slab with Cl, CO and an adatom, a finer k-mesh than the energies' moved an energy of adsorption by up to 0.07 eV (5.8%), a wider cell (where the site was the same) by 0.02 eV (1.8%), and more held layers by 0.10 eV (8.0%), where the percentages are of those energies' mean size. The film is taken to be this form of the crystal, though it may grow in another, or be amorphous.", "method": "Plane-wave PAW DFT in our DFT code. rev-vdW-DF2 made the structures and vibrations, from starts that learned potentials proposed, and r²SCAN+rVV10, optB88-vdW and RPBE are single points on those structures. optB88-vdW is close kin to rev-vdW-DF2, so their agreement shows little. RPBE has no dispersion, so it binds large fragments too weakly, to the slab and to each other. A star marks what is adsorbed. Energies are electronic, with no zero-point energy unless they say so. PET-MAD ran with D3 dispersion. The slab is Al64Cu24, with its lowest 48 atoms held, in a cell of 1.46 nm² by 27.5 Å, with a dipole correction. Its k-mesh is 3×3 for structures and 3×3 for energies, which are extrapolated from a Gaussian smearing of 0.2 eV. Each energy had a search for lower electronic states. rev-vdW-DF2's also tested for a magnet, and the other methods have spin only where it found one. In a bond or a structure the slab's atoms are marked (s) and the layer's (l), and z is from the slab's highest atom under the layer alone. Atoms count as bonded within 1.22 times the sum of their covalent radii plus 0.1 Å, and hollows of different stacking aren't told apart. Wavenumbers are with the slab held still, so by the reduced mass the stretch of a bond to one of its atoms is too low, by up to about half where that atom is much the lighter. The layer is held still too, so the stretch of a heavy atom's bond to one of its light atoms can be several times too low. The layer's copies are spectators, and whatever the equation names is added to them. Every structure has that same count, which stay whole on the slab but are arranged anew, and its energy is taken against the layer alone, as its own search arranged it, which needn't be the lowest way. What is added can squeeze the spectators into the rest of a small cell, which can cost more than on a wide face at this coverage. Only a metal atom that is added, bare or in a complex, may bond to spectators, and not if one of its ligands is their like. Any other bond to one counts as another species, and so as another step. Whether such a layer would form, or last at a process's temperature, isn't tested here. Each reactant and product is at its lowest found, in a cell of its own with the whole layer. But AlH3(N(CH3)3)* was sought by landing the free molecule, so a lower form may lie behind a barrier. A path may pass through such a form, and the values still count from the given one.", "the_layer_alone_in_rev-vdW-DF2": {"copies_by_their_bonds": {"Cl to 2 Al": 8, "Cl to 1 Al": 4}, "it_rebuilds_the_face": "It moves atoms of the slab by up to about 0.8 Å."}, "search": "The learned potential PET-MAD began 18 scans and 40 guesses with the bonds half made, tried tops in 64 further arrangements of the spectators, and refined the lowest. DFT tried 3 of its lowest paths, and a lower one may exist. Moves between sites, of the spectators too, are taken to be faster than the step.", "known_errors": ["Against 15 barriers of small molecules on Ru, Rh, Ir and NiAl, derived from measurements (three are those of functionals that match molecular beams, one of them RPBE), the mean absolute error was 0.41 eV (46% of the mean size) in rev-vdW-DF2, 0.50 (55%) in r²SCAN+rVV10, 0.35 (39%) in optB88-vdW and 0.16 (18%) in RPBE. On average rev-vdW-DF2 put the 7 from the gas 0.56 eV (77%) too low, the 5 splittings on the surface 0.29 eV (31%) too low and the 3 recombinations 0.28 eV (22%) too high. In rev-vdW-DF2, 29 differences between them of over 0.2 eV (0.87 on average) were 58% off, and 86% had the right sign. So rev-vdW-DF2 missed our pass mark (0.2 eV and 25%, with differences under 50% off and 85% right in sign). RPBE met it. Trends between faces are barely tested. No measured case had a halogen, a precursor or a large ligand, or was on Mo or a silicide.", "In all 26 whole reactions that were checked against tabulated enthalpies (of metal halides, carbonyls and RuO₄), all four methods put the way from the gaseous precursor to the film too far uphill, by a mean 1.6 to 1.9 eV a molecule (47% to 57% of the mean size). Their spread doesn't show this error, and how it's shared among the steps is unknown.", "That check is of clean faces. Among spectators only two values were checked, water's binding among O on Ru and CO's barrier to burning among O on Rh (with 0.44 of a layer, against the measured 0.5), and the mean absolute error was 0.18 eV (20% of the mean size) in rev-vdW-DF2, 0.33 (37%) in r²SCAN+rVV10, 0.18 (21%) in optB88-vdW and 0.27 (30%) in RPBE. These are too few for a pass.", "A lower arrangement may exist. A fragment that is no step's reactant has seldom had such a start.", "Of 161 random states and tops on covered faces, a search twice as long from another seed found one lower by over 0.1 eV for 29 (18%), by 1.12 eV at most, and only a higher one for 25. It found one for 1 of the 2 that had none.", "In 14 random cases with no spin in the narrower cells, VASP's r²SCAN+rVV10 gave the saddles' heights over their two ends within 0.008 eV of this program's on average (1.0% of their mean size), and 0.04 eV at worst."], "outcome": "The top is a saddle that was converged on DFT's forces, with a negative curvature along its mode. DFT relaxations from its two sides gave the structures before and after it. Those could stop at 0.05 eV/Å, so either may be a shelf and no true minimum.", "top_above_the_reactants_eV": {"covered": {"rev-vdW-DF2": 0.6, "r²SCAN+rVV10": 0.72, "optB88-vdW": 0.56, "RPBE": 0.49, "range": "0.23 eV, 39% of their mean size (0.16 eV without RPBE)"}, "clean": {"rev-vdW-DF2": 0.65, "r²SCAN+rVV10": 0.64, "optB88-vdW": 0.69, "RPBE": 0.66}}, "top_above_the_free_molecule_eV": {"covered": {"rev-vdW-DF2": -1.51, "r²SCAN+rVV10": -1.6, "optB88-vdW": -1.75, "RPBE": -0.14, "range": "1.61 eV, 129% of their mean size (0.24 eV without RPBE)", "signs": "agree"}, "clean": {"rev-vdW-DF2": -1.1, "r²SCAN+rVV10": -1.36, "optB88-vdW": -1.04, "RPBE": -0.39}}, "rise_of_the_top_from_the_clean_face_eV": {"rev-vdW-DF2": -0.41, "r²SCAN+rVV10": -0.24, "optB88-vdW": -0.72, "RPBE": 0.25, "range": "0.97 eV, 240% of their mean size (0.48 eV without RPBE)", "signs": "differ, but only by RPBE's"}, "rates": {"about": "By transition-state theory, at kT/h over the highest in free energy of the top and the two sides, with no tunnelling, diffusion or count of equivalent paths. Where two fragments meet, a constant is per site, and is to be multiplied by both coverages. The adsorbate's atoms vibrate harmonically on a rigid slab, with imaginary modes and those under 50 cm⁻¹ raised to that, which understates the entropy of what is loosely bound. They leave out the layer's own vibrations and the entropy of its arrangements. The products apart have no energy here, so no rise to them is counted.", "°C": [200, 300, 400], "forward": {"rev-vdW-DF2_zero_point_change_to_the_top_eV": -0.06, "rev-vdW-DF2_prefactor_over_the_top_at_300_°C_per_s": "5.8e+12", "log10_rate_constant_per_s": {"rev-vdW-DF2": [7.0, 8.1, 8.8], "r²SCAN+rVV10": [5.7, 7.0, 7.9], "optB88-vdW": [7.3, 8.3, 9.1], "RPBE": [8.1, 9.0, 9.6], "range": [2.4, 2.0, 1.7], "range_without_RPBE": [1.6, 1.3, 1.2]}}, "from_the_gas": {"about": "Of an ideal gas that is trapped at every collision, and then either leaves or takes this step, on 15 sites a nm². It assumes a free way to where the path begins, which may be a ready hole in the layer, so the real chance may be orders of magnitude lower.", "collisions_per_site_and_s_at_10_Pa": [8600.0, 7800.0, 7200.0], "log10_chance_per_collision_if_the_way_in_is_free": {"rev-vdW-DF2": [0.0, 0.0, 0.0], "r²SCAN+rVV10": [0.0, 0.0, 0.0], "optB88-vdW": [0.0, 0.0, 0.0], "RPBE": [-5.0, -5.1, -5.1], "range": [5.0, 5.1, 5.1], "range_without_RPBE": [0.0, 0.0, 0.0]}}}, "in_rev-vdW-DF2": {"apart": {"AlH3(N(CH3)3)*": "Al to 3 Al; H to 1 Al (×3); Al to a spectator's Cl"}, "along_the_path": {"before": {"eV_against_the_top_on_the_structures_mesh": -0.44, "parting_Al1–H17_Å": 1.75, "bonded": "Al to 3 Al; H to 1 Al (×3); Al to a spectator's Cl"}, "top": {"eV_against_the_top_on_the_structures_mesh": 0.0, "parting_Al1–H17_Å": 2.74, "bonded": "Al to 2 Al; H to 1 Al (×3); Al to a spectator's Cl"}, "after": {"eV_against_the_top_on_the_structures_mesh": -0.08, "parting_Al1–H17_Å": 3.13, "bonded": "Al to 2 Al; H to 1 Al (×2); H to 2 Al; Al to a spectator's Cl"}}, "at_the_top": {"bonds_to_the_slab_Å": {"Al1–Al(s)": [2.94, 3.06], "H15–Al(s)": [1.85], "H16–Al(s)": [1.85], "H17–Al(s)": [1.66]}, "own_bonds_Å": {"Al1–N6": 2.0, "C2–N6": 1.5, "N6–C7": 1.49, "N6–C11": 1.5, "Al1–H15": 1.64, "Al1–H16": 1.63}, "bader_charge_e": 0.01, "bader_charges_e": {"Al1": 2.29, "C2": 0.27, "N6": -1.16, "C7": 0.26, "C11": 0.26}, "work_function_eV": {"the_layer_alone": 5.41, "with_it": 4.2}, "wavenumbers_cm-1": "30 66 88 103 130 187 222 257 276 315 327 350 382 412 417 482 538 605 703 794 942 959 968 971 1038 1088 1093 1217 1221 1231 1397 1401 1431 1433 1435 1438 1459 1462 1465 1520 1656 1717 2942 2943 2946 3018 3026 3028 3050 3058 3060", "to_the_nearest_spectators_Å": ["Al1–Cl(l) 2.18", "H16–Cl(l) 2.83", "H9–Cl(l) 2.89"], "structure_Å": "Al1 0.00 0.00 1.92; C2 -0.33 1.10 4.56; H3 -1.19 1.64 4.14; H4 -0.48 0.95 5.64; H5 0.58 1.68 4.38; N6 -0.23 -0.24 3.89; C7 -1.46 -1.02 4.20; H8 -2.34 -0.49 3.82; H9 -1.39 -2.00 3.71; H10 -1.54 -1.15 5.29; C11 0.96 -0.98 4.41; H12 1.88 -0.41 4.23; H13 0.84 -1.15 5.49; H14 1.03 -1.95 3.90; H15 -0.33 -1.50 1.36; H16 -1.13 1.01 1.32; H17 1.97 -1.64 0.94; Al(s) -1.40 0.88 -0.51; Al(s) -0.22 -1.94 -0.43; Al(s) 2.66 -0.86 -0.36; Cl(l) 1.79 1.23 1.98; Cl(l) -3.77 1.55 2.15; Cl(l) -0.37 -4.26 2.23"}}, "notes": ["AlH3(N(CH3)3)* is bound differently on the clean face (Al to 4 Al and 1 Cu; H to 1 Al (×3)), so the two faces' values are of unlike states.", "The two faces' tops are bound in unlike ways, so their difference includes a change of path."], "doubts": ["The barrier to getting through the layer from the gas has no estimate here, and may be what limits this step.", "Some of these results are doubtful; see the notes after them."], "notes_on_the_results": {"doubts": ["AlH3(N(CH3)3)*, with the layer, moves an atom of the slab by about 0.99 Å, so it doesn't simply lie on the face as that was cut.", "On a rigid slab the saddle has no imaginary mode, so its lowest one is left out of the rates.", "The top, with the layer, moves an atom of the slab by about 1.02 Å, so it doesn't simply lie on the face as that was cut."]}, "run_times": ["a search for a fragment's layers with the learned potential PET-MAD (108 atoms): 1,717 s on 16 vCPUs (AMD EPYC).", "anneals by molecular dynamics, and relaxations with a learned potential, and not DFT (100 atoms): 121 s on one shared H100.", "relaxations with a learned potential, and not DFT (100 atoms): 1 s on one shared H100.", "rev-vdW-DF2 relaxation of a slab in our DFT code, 5 runs (100 atoms): 139 to 977 s each on 16 vCPUs (AMD EPYC, Intel Xeon).", "rev-vdW-DF2 single point on a slab in our DFT code, with a search for lower electronic states, 4 runs (100 to 117 atoms): 59 to 743 s each on 16 vCPUs (AMD EPYC, Intel Xeon).", "a search for a fragment's poses with the learned potential PET-MAD (105 atoms): 1,548 s on 16 vCPUs (AMD EPYC).", "a search for a step's saddles with the learned potential PET-MAD, 2 runs (105 to 117 atoms): 1,384 to 1,542 s each on 16 vCPUs (AMD EPYC).", "a search for a fragment's poses among spectators with the learned potential PET-MAD (117 atoms): 1,177 s on 16 vCPUs (AMD EPYC).", "rev-vdW-DF2 search for a saddle and its ends in our DFT code, with the learned potential PET-MAD choosing the steps (117 atoms): 2,215 s on 16 vCPUs (Intel Xeon).", "r²SCAN+rVV10 single point on a slab in our DFT code, with a search for lower electronic states, 2 runs (100 to 117 atoms): 161 to 185 s each on 16 vCPUs (AMD EPYC).", "optB88-vdW single point on a slab in our DFT code, with a search for lower electronic states, 2 runs (100 to 117 atoms): 51 to 191 s each on 16 vCPUs (AMD EPYC).", "RPBE single point on a slab in our DFT code, with a search for lower electronic states, 2 runs (100 to 117 atoms): 47 to 81 s each on 16 vCPUs (AMD EPYC).", "rev-vdW-DF2 force constants of an adsorbate by finite differences in our DFT code, 3 runs (117 atoms): 1,061 to 2,412 s each on 16 vCPUs (AMD EPYC, Intel Xeon)."]}